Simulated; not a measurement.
{"step": "Si(CH3)(CHCH2)* → SiCHCH2* + CH3*", "face": "θ-CuAl₂(001)", "about": "Part of a network of reactions for the thermal atomic layer deposition of CuAl2 on itself. The slab was cut from the crystal at rev-vdW-DF2's lattice (a = 6.044, c = 4.870 Å), and is 7.1 Å thick, with its lowest 55% of atoms held and Al outermost. In rev-vdW-DF2 it had the lowest surface energy of 29 endings of 9 low-index faces that aren't polar, each in its smallest cell, at chemical potentials midway between those of the film's equilibria with its two neighbouring solids. In rev-vdW-DF2's tests of this slab with Cl, CO and an adatom, a finer k-mesh than the energies' moved an energy of adsorption by up to 0.07 eV (5.8%), a wider cell (where the site was the same) by 0.02 eV (1.8%), and more held layers by 0.10 eV (8.0%), where the percentages are of those energies' mean size. The film is taken to be this form of the crystal, though it may grow in another, or be amorphous.", "method": "Plane-wave PAW DFT in our DFT code. rev-vdW-DF2 made the structures and vibrations, from starts that learned potentials proposed, and r²SCAN+rVV10, optB88-vdW and RPBE are single points on those structures. optB88-vdW is close kin to rev-vdW-DF2, so their agreement shows little, and RPBE has no dispersion, so it binds large fragments too weakly. A star marks what is adsorbed. Each fragment is alone in its cell on a clean face, where a film that grows is crowded and rough. Energies are electronic, with no zero-point energy unless they say so. The slab is Al64Cu24, with its lowest 48 atoms held, in a cell of 1.46 nm² by 25 Å, with a dipole correction. Its k-mesh is 3×3 for structures and 3×3 for energies, which are extrapolated from a Gaussian smearing of 0.2 eV. Each energy had a search for lower electronic states. rev-vdW-DF2's also tested for a magnet, and the other methods have spin only where it found one. Wavenumbers are with the slab held still, so by the reduced mass the stretch of a bond to one of its atoms is too low, by up to about half where that atom is much the lighter. Reactants and products are each at their lowest found, and apart, from runs that aren't among those timed here. Atoms count as bonded within 1.22 times the sum of their covalent radii plus 0.1 Å, and hollows of different stacking aren't told apart.", "search": "The learned potential PET-MAD began 18 scans and 40 guesses with the bonds half made, and refined the lowest, which it also tried at 24 other places. Another learned potential climbed from 32 copies of the lowest tops. DFT tried 3 of the lowest paths, and a lower one may exist. Moves between sites and conformers are taken to be faster than the step. One calculator jumped between all these structures, which is the likely cause of any warning on its trajectory's energy.", "known_errors": ["Against 15 barriers of small molecules on Ru, Rh, Ir and NiAl, derived from measurements (three are those of functionals that match molecular beams, one of them RPBE), the mean absolute error was 0.41 eV (46% of the mean size) in rev-vdW-DF2, 0.50 (55%) in r²SCAN+rVV10, 0.35 (39%) in optB88-vdW and 0.16 (18%) in RPBE. On average rev-vdW-DF2 put the 7 from the gas 0.56 eV (77%) too low, the 5 splittings on the surface 0.29 eV (31%) too low and the 3 recombinations 0.28 eV (22%) too high. In rev-vdW-DF2, 29 differences between them of over 0.2 eV (0.87 on average) were 58% off, and 86% had the right sign. So rev-vdW-DF2 missed our pass mark (0.2 eV and 25%, with differences under 50% off and 85% right in sign). RPBE met it. Trends between faces are barely tested. No measured case had a halogen, a precursor or a large ligand, or was on Mo or a silicide.", "A random 162 steps were searched again on PET-MAD alone, about three times as hard and from another seed. In rev-vdW-DF2 its top was over 0.1 eV lower (about 14% of a typical barrier) in 24, and that much higher in 11. Only 10 of the lower ones were converged saddles that lead to the products, and those were at most 0.5 eV lower.", "As a test of the program alone, VASP made r²SCAN+rVV10 single points on the same structures for 1099 steps of smaller fragments without spin. Its barriers differed from our DFT code's by a mean 0.004 eV (0.6% of their mean size), and by at most 0.03."], "outcome": "The top is a saddle that was converged on DFT's forces, with a negative curvature along its mode. DFT relaxations from its two sides gave the structures before and after it. Those could stop at 0.05 eV/Å, so either may be a shelf and no true minimum.", "top_above_the_reactants_eV": {"rev-vdW-DF2": 1.17, "r²SCAN+rVV10": 1.2, "optB88-vdW": 1.29, "RPBE": 1.38, "range": "0.21 eV, 17% of their mean size (0.12 eV without RPBE)"}, "reaction_energy_eV": {"rev-vdW-DF2": 0.46, "r²SCAN+rVV10": 0.53, "optB88-vdW": 0.51, "RPBE": 0.51, "range": "0.07 eV, 14% of their mean size (0.07 eV without RPBE)", "signs": "agree"}, "rates": {"about": "By transition-state theory, at kT/h over the highest in free energy of the top and the two sides, with no tunnelling, diffusion or count of equivalent paths. Where two fragments meet, a constant is per site, and is to be multiplied by both coverages. The adsorbate's atoms vibrate harmonically on a rigid slab, with imaginary modes and those under 50 cm⁻¹ raised to that, which understates the entropy of what is loosely bound.", "°C": [200, 300, 400], "forward": {"rev-vdW-DF2_zero_point_change_to_the_top_eV": -0.05, "rev-vdW-DF2_prefactor_over_the_top_at_300_°C_per_s": "3.2e+12", "log10_rate_constant_per_s": {"rev-vdW-DF2": [0.5, 2.6, 4.1], "r²SCAN+rVV10": [0.2, 2.4, 3.9], "optB88-vdW": [-0.7, 1.6, 3.3], "RPBE": [-1.8, 0.8, 2.5], "range": [2.3, 1.8, 1.6], "range_without_RPBE": [1.2, 1.0, 0.8]}}, "backward": {"rev-vdW-DF2_zero_point_change_to_the_top_eV": -0.01, "rev-vdW-DF2_prefactor_over_the_top_at_300_°C_per_s": "1.2e+12", "log10_rate_constant_per_s": {"rev-vdW-DF2": [4.6, 5.9, 6.8], "r²SCAN+rVV10": [5.1, 6.3, 7.2], "optB88-vdW": [3.9, 5.4, 6.4], "RPBE": [2.8, 4.5, 5.6], "range": [2.3, 1.8, 1.6], "range_without_RPBE": [1.2, 0.9, 0.8]}}}, "in_rev-vdW-DF2": {"apart": {"Si(CH3)(CHCH2)*": "C to 1 Al (×2); Si to 3 Al", "SiCHCH2*": "C to 1 Al (×2); Si to 3 Al and 1 Cu", "CH3*": "C to 1 Al"}, "along_the_path": {"before": {"eV_against_the_top_on_the_structures_mesh": -0.55, "parting_Si6–C7_Å": 1.92, "bonded": "C to 1 Al (×2); Si to 3 Al and 1 Cu"}, "top": {"eV_against_the_top_on_the_structures_mesh": 0.0, "parting_Si6–C7_Å": 2.49, "bonded": "C to 1 Al (×3); Si to 3 Al and 1 Cu"}, "after": {"eV_against_the_top_on_the_structures_mesh": -0.49, "parting_Si6–C7_Å": 3.76, "bonded": "C to 1 Al (×3); Si to 4 Al and 1 Cu"}}, "at_the_top": {"bonds_to_the_slab_Å": {"C1–Al(s)": [2.04], "C4–Al(s)": [2.1], "Si6–Cu(s)": [2.36], "Si6–Al(s)": [2.39, 2.56, 2.76], "C7–Al(s)": [2.12]}, "own_bonds_Å": {"C1–C4": 1.53, "C4–Si6": 1.85}, "bader_charge_e": -2.3, "bader_charges_e": {"C1": -0.62, "C4": -1.3, "Si6": 0.29, "C7": -0.69}, "work_function_eV": {"clean": 4.06, "with_it": 3.99}, "d_band_centre_of_the_bonded_atoms_when_clean_eV": -3.8, "largest_move_of_a_slab_atom_Å": 0.54, "wavenumbers_cm-1": "183i 97 130 177 222 235 252 342 371 389 482 528 603 662 686 791 950 974 1048 1147 1155 1368 1385 1395 2865 2874 2906 2935 2979 3041", "structure_Å": "C1 0.00 0.00 2.19; H2 0.12 -1.07 2.44; H3 0.52 0.55 3.00; C4 -1.47 0.41 2.09; H5 -2.10 0.21 2.98; Si6 -1.66 2.08 1.32; C7 0.05 3.49 2.45; H8 0.87 4.23 2.49; H9 0.43 2.59 2.96; H10 -0.78 3.92 3.03; Al(s) 0.91 0.44 0.42; Al(s) -2.17 -0.43 0.30; Cu(s) -1.08 1.71 -0.93; Al(s) 0.02 3.74 0.34; Al(s) -3.63 2.85 0.21"}}, "run_times": ["a search for a fragment's poses with the learned potential PET-MAD (98 atoms): 741 s on 16 vCPUs (AMD EPYC).", "a search for a step's saddles with the learned potential PET-MAD (98 atoms): 1,751 s on 16 vCPUs (AMD EPYC).", "rev-vdW-DF2 search for a saddle and its ends in our DFT code, with the learned potential PET-MAD choosing the steps (98 atoms): 1,575 s on 16 vCPUs (AMD EPYC).", "rev-vdW-DF2 relaxation of a slab in our DFT code (88 atoms): 45 s on 16 vCPUs (AMD EPYC).", "rev-vdW-DF2 single point on a slab in our DFT code, with a search for lower electronic states, 3 runs (88 to 98 atoms): 29 to 345 s each on 16 vCPUs (AMD EPYC).", "r²SCAN+rVV10 single point on a slab in our DFT code, with a search for lower electronic states, 2 runs (88 to 98 atoms): 112 to 176 s each on 16 vCPUs (AMD EPYC).", "optB88-vdW single point on a slab in our DFT code, with a search for lower electronic states, 2 runs (88 to 98 atoms): 32 to 113 s each on 16 vCPUs (AMD EPYC, Intel Xeon).", "RPBE single point on a slab in our DFT code, with a search for lower electronic states, 2 runs (88 to 98 atoms): 34 to 65 s each on 16 vCPUs (AMD EPYC).", "searches for saddles and their ends with a learned potential, and not DFT (98 atoms): 23 s on one shared H100.", "rev-vdW-DF2 force constants of an adsorbate by finite differences in our DFT code, 2 runs (98 atoms): 762 to 1,023 s each on 16 vCPUs (AMD EPYC)."]}